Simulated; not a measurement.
{"formula": "Li8ZrO6", "space_group": "R-3", "property": "spin–orbit splittings at the band edges", "method": {"name": "r²SCAN with spin–orbit coupling", "program": "dft", "known_error": "In our tests on 11 semiconductors with no atom heavier than tellurium, r²SCAN's split-off energies were typically 5% under the measured ones (in Carrier and Wei, arXiv:cond-mat/0403409), while its gaps are usually too narrow, and its spin splittings have had only one test against measurement (Sakano et al., arXiv:1205.3005)."}, "notes": ["The bands, and so the gap, were made self-consistent with spin–orbit coupling, with no atom moved.", "The crystal has an inversion, which with time reversal keeps every level twofold, so no band's spins are split.", "Coordinates of k are in the reciprocal axes of the conventional cell.", "The remaining notes are on the crystal's structure and ground state.", "The gap in r²SCAN is typically 20 to 30% too narrow, by our tests."], "values": {"r²SCAN_gap_without_the_coupling_eV": 5.56, "r²SCAN_gap_with_the_coupling_eV": 5.55, "valence_top_at": "Γ", "conduction_bottom_at": "zone-boundary point k = (0, 0.5, 1)", "valence_spin_splitting_meV": 0, "valence_spin_splitting_coefficient_α_eV_Å": 0, "conduction_spin_splitting_meV": 0, "conduction_spin_splitting_coefficient_α_eV_Å": 0}, "structure": {"cell": {"a": 5.456, "c": 15.422}, "sites": [["Li", "6c", 0, 0, 0.3447], ["Li", "18f", 0.018, 0.3735, 0.8781], ["Zr", "3a", 0, 0, 0], ["O", "18f", 0.0109, 0.3174, 0.0817]], "relaxed_in": "r²SCAN", "starting_structure": "a calculated one from the Materials Project"}, "ground_state": {"method": "r²SCAN", "program": "dft", "energy_above_hull_meV_per_atom": 0, "magnetic_order": "none"}, "notes_on_the_results": {"notes": ["Without the coupling, neither edge is a threefold level that lies clear of the other bands, so no split-off energy is given."]}, "run_times": {"this_property": ["r²SCAN+SOC single point with band energies (15 atoms, 81 k-points, with a search for the band edges over many further k-points): 9 s on 16 vCPUs (AMD EPYC)."]}}